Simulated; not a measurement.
{"formula": "Al(NO3)3·6H2O", "space_group": "C2/c", "property": "Bader charges", "method": {"name": "r²SCAN+rVV10, with Bader's analysis of the density", "program": "our DFT code", "known_error": "In our tests on over 100 crystals, our DFT code's and VASP's mean charges of an element differed by 0.01 e in the median, and by about 0.3 e at most, in perchlorates, where our DFT code's match a calculation with all the electrons."}, "notes": ["Sites are numbered by element in the order of the structure's list, and are given only where an element's atoms differ by 0.05 e or more.", "A Bader charge is not an oxidation state: in a salt it's usually smaller, and in an alloy it also counts how the atoms share the space.", "Our own script averages the atoms' charges, and gives any maximum of the density on a bond between two like atoms of a non-metal or metalloid to those atoms.", "The remaining notes are on the crystal's structure and ground state.", "In a crystal of molecules, the gap in r²SCAN+rVV10 was typically 35 to 45% narrower than by G₀W₀ in our tests."], "caution": "The crystal's structure or ground state is in some doubt; see the notes after the results.", "structure": {"cell": {"a": 10.779, "b": 12.049, "c": 8.557, "beta": 93.15}, "sites": [["N", "4e", 0, 0.0433, 0.25], ["N", "8f", 0.153, 0.3939, 0.5215], ["H", "8f", 0.0305, 0.3103, 0.9196], ["H", "8f", 0.1202, 0.3675, 0.7944], ["H", "8f", 0.1057, 0.0979, 0.8938], ["H", "8f", 0.1281, 0.2162, 0.2445], ["H", "8f", 0.1903, 0.336, 0.2605], ["H", "8f", 0.2087, 0.0436, 1.0137], ["Al", "4c", 0.25, 0.25, 0], ["O", "4e", 0, 0.9376, 0.25], ["O", "8f", 0.1053, 0.2996, 0.5071], ["O", "8f", 0.0824, 0.0933, 0.329], ["O", "8f", 0.1164, 0.316, 0.884], ["O", "8f", 0.1368, 0.4519, 0.6397], ["O", "8f", 0.1664, 0.1139, 0.9824], ["O", "8f", 0.1673, 0.2761, 0.1861], ["O", "8f", 0.2177, 0.4306, 0.4149]], "relaxed_in": "r²SCAN+rVV10", "starting_structure": "a measured one from the Crystallography Open Database"}, "values": {"mean_charges_e": {"N": 0.89, "H": 0.66, "Al": 2.62, "O": -0.88}, "charges_of_unlike_sites_e": {"O1": -0.6, "O2": -0.55, "O3": -0.55, "O4": -1.37, "O5": -0.56, "O6": -1.37, "O7": -1.35, "O8": -0.57}, "mean_basin_volumes_Å3": {"N": 5.9, "H": 1.5, "Al": 3.1, "O": 15.7}}, "ground_state": {"method": "r²SCAN+rVV10", "program": "our DFT code", "energy_above_hull_meV_per_atom": 0, "magnetic_order": "none"}, "notes_on_the_results": {"notes": ["The remaining notes are on the crystal's structure and ground state.", "Its volume ends 7% smaller and its cell's a ends 7% shorter than in the measured structure from which it began. The calculation leaves out thermal and zero-point expansion."]}, "run_times": {"this_property": ["Our DFT code, r²SCAN+rVV10 single point with Bader charges (62 atoms, 84 k-points): 28 s on 16 vCPUs (AMD EPYC)."]}}